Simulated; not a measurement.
{"formula": "MgH2", "space_group": "Pbcn", "property": "spontaneous polarisation and its reversal", "method": {"name": "the symmetry of the structure as r²SCAN relaxed it, within 0.03 Å", "program": "dft", "known_error": "A shallow polar well can be lost in this method, as that of SbSI, a real ferroelectric, was in our tests."}, "notes": ["The remaining notes are on the crystal's structure and ground state.", "The gap in r²SCAN is typically 20 to 30% too narrow, by our tests."], "values": {"spontaneous_polarisation_μC_per_cm2": 0}, "structure": {"cell": {"a": 4.475, "b": 5.403, "c": 4.904}, "sites": [["Mg", "4c", 0, 0.1658, 0.25], ["H", "8d", 0.228, 0.11, 0.5804]], "relaxed_in": "r²SCAN", "starting_structure": "a calculated one from the Materials Project"}, "ground_state": {"method": "r²SCAN", "program": "dft", "energy_above_hull_meV_per_atom": 0, "magnetic_order": "none"}, "notes_on_the_results": {"notes": ["The polar starting structure relaxes into one that isn't polar, and so has nothing to reverse.", "The remaining notes are on the crystal's structure and ground state.", "The crystal's relaxation began in space group Pca2_1 with 12 atoms in the primitive cell, and ended within 0.03 Å of the higher symmetry of space group Pbcn."]}}